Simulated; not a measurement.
{"formula": "NbNi12Sn3", "space_group": "P4/mmm", "property": "Mössbauer parameters", "of": {"nucleus": "119Sn"}, "method": {"name": "r²SCAN", "program": "dft", "known_error": "In our tests its isomer shifts missed 27 measured ones by 0.12 mm/s on average, and its splittings were typically a quarter off, and too large for tin(II)."}, "notes": ["The parameters are for atoms at rest. Velocities are for the γ ray of 23.87 keV. The splitting has the sign of eQVzz, for the excited level's tabulated quadrupole moment Q of −132 mb (Stone, IAEA, INDC(NDS)-0833, 2021). A site's number counts its element's sites in the structure's order.", "The isomer shift is against CaSnO₃ or SnO₂, from the density at the nucleus by a straight line that is fitted to the measured shifts of 27 sites. How well it ranks similar crystals hasn't been tested.", "Spin–orbit coupling is left out, which can move the gradients at and beside Sn. In our tests it moved some heavy elements' by next to nothing, and Bi's in Bi₂Se₃ by over half."], "structure": {"cell": {"a": 3.681, "c": 14.659}, "sites": [["Nb", "1a", 0, 0, 0], ["Ni", "1c", 0.5, 0.5, 0], ["Ni", "1d", 0.5, 0.5, 0.5], ["Ni", "2h", 0.5, 0.5, 0.2466], ["Ni", "4i", 0, 0.5, 0.1197], ["Ni", "4i", 0, 0.5, 0.3738], ["Sn", "1b", 0, 0, 0.5], ["Sn", "2g", 0, 0, 0.2495]], "relaxed_in": "r²SCAN", "starting_structure": "a calculated one, made by putting other elements into a structure from the Materials Project or the Crystallography Open Database and relaxing it with the learned potential PET-OMat"}, "values": {"sites": {"Sn1": {"isomer_shift_mm_per_s": 1.39, "quadrupole_splitting_mm_per_s": 0.0, "Vzz_1e21_V_per_m2": 0.052, "asymmetry": 0, "Vzz_axis": "along c"}, "Sn2": {"isomer_shift_mm_per_s": 1.37, "quadrupole_splitting_mm_per_s": -0.11, "Vzz_1e21_V_per_m2": 1.38, "asymmetry": 0, "Vzz_axis": "along c"}}, "mean_isomer_shift_mm_per_s": 1.38}, "ground_state": {"method": "r²SCAN", "program": "dft", "energy_above_hull_meV_per_atom": 0, "magnetic_order": "none"}, "notes_on_the_results": {"notes": ["By Löwdin's projections, Sn1's valence shell holds 1.46 s and 3.04 p electrons, of which the p orbital along the axis of Vzz holds 1.02 electrons, and the two across it 1.01 each on average; Sn2's valence shell holds 1.46 s and 3.09 p electrons, of which the p orbital along the axis of Vzz holds 1.03 electrons, and the two across it 1.03 each on average. These counts move charge from anions to cations, so they compare only between sites with like neighbours, and to about 0.03 electron. In our tests an imbalance of under 0.2 electron followed the gradient poorly. In a few test crystals an s electron was worth about +3.6 mm/s of shift, and a p electron −0.4."]}, "run_times": {"this_property": ["r²SCAN single point with electric field gradients (16 atoms, 864 k-points): 26 s on 16 vCPUs (Intel Xeon).", "r²SCAN single point with electric field gradients (16 atoms, 484 k-points): 1.7 min on 4 vCPUs (Intel Xeon).", "r²SCAN single point (16 atoms, 1,014 k-points): 59 s on 16 vCPUs (Intel Xeon).", "Together these used 29 vCPU-minutes."]}}